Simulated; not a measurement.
{"formula": "CrV3Se6", "space_group": "P-1", "property": "band gap", "method": {"name": "HSE06, without phonons or spin–orbit coupling", "program": "dft", "known_error": "In our tests on 44 magnetic insulators of 3d metals, HSE06 missed the measured gap, mostly an edge of absorption, by 0.7 eV on average, and was usually too wide."}, "notes": ["HSE06 can open a false gap in a magnetic chalcogenide, pnictide or intermetallic compound of V, Cr, Fe, Co or Ni that is really a metal, or make a real gap far too wide: in one of our tests three times the measured one.", "The remaining notes are on the crystal's structure and ground state.", "Without a U, r²SCAN can turn an insulating sulfide or selenide with moments into a metal, as r²SCAN did GaV₄S₈ in our tests, though most such metals had no gap in HSE06 either.", "r²SCAN can give a metal moments that are too large, or that the real one lacks, and can choose the wrong order."], "values": {"band_gap_eV": 0.33, "gap_type": "direct", "valence_top_at": "Γ", "conduction_bottom_at": "Γ", "least_direct_gap_eV": 0.33}, "structure": {"cell": {"a": 6.299, "b": 6.202, "c": 6.96, "alpha": 89.56, "beta": 117.48, "gamma": 118.35}, "sites": [["Cr", "1a", 0, 0, 0], ["V", "1g", 0, 0.5, 0.5], ["V", "2i", 0.3534, 0.1993, 0.5287], ["Se", "2i", 0.1517, 0.9082, 0.7419], ["Se", "2i", 0.1756, 0.7656, 0.2663], ["Se", "2i", 0.5056, 0.5973, 0.7576]], "relaxed_in": "r²SCAN", "starting_structure": "a calculated one from the Alexandria database"}, "ground_state": {"method": "r²SCAN", "program": "dft", "energy_above_hull_meV_per_atom": 53, "band_gap_eV": 0.0, "magnetic_order": "ferromagnetic"}, "notes_on_the_results": {"notes": ["Both edges belong to the majority spin."]}, "run_times": {"this_property": ["HSE06 single point with band energies, 3 runs (10 atoms, 100 k-points, spin-polarised): from 2.5 min (bands at 15 k-points) to 3.2 min (bands at 7 k-points) on 16 vCPUs (AMD EPYC), summing to 8.4 min.", "PBEsol+U single point, 6 runs (10 atoms, 12 k-points, spin-polarised): 10 to 12 s each on 4 vCPUs (AMD EPYC), summing to 63 s.", "PBEsol+U search for the lowest filling of the orbitals (10 atoms, 12 k-points, spin-polarised, light settings): 2.2 min on 4 vCPUs (AMD EPYC).", "HSE06 single point with band energies (10 atoms, 100 k-points, bands at 15 k-points, spin-polarised): 16 min on 16 vCPUs (AMD EPYC).", "Together these used 6.7 vCPU-hours."]}}